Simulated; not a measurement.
{"fragment": "MoHCp(CO)3", "formula": "MoC8H6O3", "covered_by": "NH*, 16 in the cell, or 9.1 a nm²", "abbreviations": {"Cp": "cyclopentadienyl, C5H5"}, "face": "Mo(110)", "about": "Part of a network of reactions for the thermal atomic layer deposition of Mo on itself. The slab was cut from the crystal at rev-vdW-DF2's lattice (a = 3.149 Å), and is 6.7 Å thick, with its lowest 50% of atoms held. In rev-vdW-DF2's tests of this slab with Cl, CO and an adatom, a finer k-mesh than the energies' moved an energy of adsorption by up to 0.03 eV (1.5%), a wider cell (where the site was the same) by 0.02 eV (0.8%), and more held layers by 0.02 eV (0.9%), where the percentages are of those energies' mean size. ", "method": "Plane-wave PAW DFT in our DFT code. rev-vdW-DF2 made the structures and vibrations, from starts that learned potentials proposed, and r²SCAN+rVV10, optB88-vdW and RPBE are single points on those structures. optB88-vdW is close kin to rev-vdW-DF2, so their agreement shows little. RPBE has no dispersion, so it binds large fragments too weakly, to the slab and to each other. A star marks what is adsorbed. Energies are electronic, with no zero-point energy unless they say so. PET-MAD ran with D3 dispersion. The slab is Mo100, with its lowest 50 atoms held, in a cell of 1.75 nm² by 25 Å, with a dipole correction. Its k-mesh is 2×2 shifted for structures and 3×3 for energies, which are extrapolated from a Gaussian smearing of 0.2 eV. Each energy had a search for lower electronic states. rev-vdW-DF2's also tested for a magnet, and the other methods have spin only where it found one. In a bond or a structure the slab's atoms are marked (s) and the layer's (l), and z is from the slab's highest atom under the layer alone. Atoms count as bonded within 1.22 times the sum of their covalent radii plus 0.1 Å, and hollows of different stacking aren't told apart. Wavenumbers are with the slab held still, so by the reduced mass the stretch of a bond to one of its atoms is too low, by up to about half where that atom is much the lighter. The layer is held still too, so the stretch of a heavy atom's bond to one of its light atoms can be several times too low. The layer's copies are spectators, and whatever the equation names is added to them. Every structure has that same count, which stay whole on the slab but are arranged anew, and its energy is taken against the layer alone, as its own search arranged it, which needn't be the lowest way. What is added can squeeze the spectators into the rest of a small cell, which can cost more than on a wide face at this coverage. Only a metal atom that is added, bare or in a complex, may bond to spectators, and not if one of its ligands is their like. Any other bond to one counts as another species, and so as another step. Whether such a layer would form, or last at a process's temperature, isn't tested here.", "the_layer_alone_in_rev-vdW-DF2": {"copies_by_their_bonds": {"N to 3 Mo": 11, "N to 4 Mo": 5}}, "known_errors": ["Against 9 binding energies of H, O and small molecules on Ru, Rh and Ir, derived from measurements, the mean absolute error was 0.33 eV (29% of the mean size) in rev-vdW-DF2, 0.49 (43%) in r²SCAN+rVV10, 0.33 (29%) in optB88-vdW and 0.29 (25%) in RPBE. In rev-vdW-DF2, all of them were too strong. RPBE's error is mostly that of NH₃ and two alkanes, which it binds too weakly or not at all. In rev-vdW-DF2, 7 differences between them of over 0.2 eV (0.61 on average) were 25% off, and 100% had the right sign. So rev-vdW-DF2 missed our pass mark (0.2 eV and 25%, with differences under 50% off and 85% right in sign). Trends between faces are barely tested. No measured case had a halogen, a precursor or a large ligand, or was on Mo or a compound.", "In all 26 whole reactions that were checked against tabulated enthalpies (of metal halides, carbonyls and RuO₄), all four methods put the way from the gaseous precursor to the film too far uphill, by a mean 1.6 to 1.9 eV a molecule (47% to 57% of the mean size). Their spread doesn't show this error, and how it's shared among the steps is unknown.", "That check is of clean faces. Among spectators only two values were checked, water's binding among O on Ru and CO's barrier to burning among O on Rh (with 0.44 of a layer, against the measured 0.5), and the mean absolute error was 0.18 eV (20% of the mean size) in rev-vdW-DF2, 0.33 (37%) in r²SCAN+rVV10, 0.18 (21%) in optB88-vdW and 0.27 (30%) in RPBE. These are too few for a pass.", "A lower arrangement may exist. A fragment that is no step's reactant has seldom had such a start.", "Of 161 random states and tops on covered faces, a search twice as long from another seed found one lower by over 0.1 eV for 29 (18%), by 1.12 eV at most, and only a higher one for 25. It found one for 1 of the 2 that had none.", "In 14 random cases with no spin in the narrower cells, VASP's r²SCAN+rVV10 gave the saddles' heights over their two ends within 0.008 eV of this program's on average (1.0% of their mean size), and 0.04 eV at worst."], "search": "The learned potential PET-MAD relaxed 56 starts, and then 32 changes to the lowest. The starts brought the free molecule down onto the layer or into a hole in it, or took its poses from the clean face, so a lower form may lie behind a barrier. Some were set aside, as it broke up (12 starts). Another learned potential relaxed the lowest again. DFT relaxed 6 of the proposed structures. The given state is from one that was taken from the path of a step.", "reaction": "MoHCp(CO)3(g) → MoHCp(CO)3*", "its_energy_eV": {"covered": {"rev-vdW-DF2": -4.28, "r²SCAN+rVV10": -4.81, "optB88-vdW": -3.96, "RPBE": -1.1, "range": "3.71 eV, 105% of their mean size (0.85 eV without RPBE)", "signs": "agree"}, "clean": {"rev-vdW-DF2": -5.47, "r²SCAN+rVV10": -5.98, "optB88-vdW": -5.23, "RPBE": -2.89}}, "rise_from_the_clean_face_eV": {"rev-vdW-DF2": 1.19, "r²SCAN+rVV10": 1.17, "optB88-vdW": 1.28, "RPBE": 1.79, "range": "0.62 eV, 46% of their mean size (0.11 eV without RPBE)", "signs": "agree"}, "entrance": "PET-MAD pressed the molecule through the layer onto the slab and lifted it off in several ways, and DFT relaxed only the highest point of the lowest one or two, with the height of its centre held and springs that keep its bonds from stretching far, which can raise it. A point whose layer then moved by over 0.8 Å is passed over, so the easiest way in may be lower. It lay 3.5 Å from the slab, and at -0.32 eV against the free molecule in rev-vdW-DF2. So no clear barrier over the gas was seen, but the potential may hide one further in. The layer moved by up to 0.5 Å in that relaxation, so a point further in may lie higher.", "in_rev-vdW-DF2": {"bonded": "Mo to 4 Mo; C to 3 Mo (×3); O to 1 Mo (×3); H to 2 Mo", "bonded_on_the_clean_face": "Mo to 3 Mo; C to 3 Mo (×2); O to 2 Mo (×2); C to 2 Mo; O to 1 Mo; H to 1 Mo", "bonds_to_the_slab_Å": {"Mo1–Mo(s)": [2.81, 2.97, 3.05, 3.21], "C12–Mo(s)": [2.12, 2.19, 2.35], "O13–Mo(s)": [2.18], "C14–Mo(s)": [2.14, 2.25, 2.29], "O15–Mo(s)": [2.18], "C16–Mo(s)": [2.27, 2.31, 2.35], "O17–Mo(s)": [2.13], "H18–Mo(s)": [1.9, 1.91]}, "own_bonds_Å": {"Mo1–C2": 2.32, "Mo1–C4": 2.35, "C2–C4": 1.42, "Mo1–C6": 2.37, "C4–C6": 1.43, "Mo1–C8": 2.35, "C6–C8": 1.42, "Mo1–C10": 2.31, "C2–C10": 1.43, "C8–C10": 1.43, "Mo1–C12": 2.19, "C12–O13": 1.3, "Mo1–C14": 2.17, "C14–O15": 1.29, "Mo1–C16": 2.0, "C16–O17": 1.28, "Mo1–H18": 1.96}, "bader_charge_e": -2.68, "bader_charges_e": {"Mo1": 1.26, "C2": -0.12, "C4": -0.11, "C6": -0.13, "C8": -0.11, "C10": -0.13, "C12": -0.03, "O13": -1.1, "C14": 0.01, "O15": -1.11, "C16": 0.03, "O17": -1.11}, "work_function_eV": {"the_layer_alone": 3.08, "with_it": 3.18}, "wavenumbers_cm-1": "35 69 94 138 154 164 186 220 224 286 321 326 328 336 346 361 368 373 406 427 444 465 501 578 594 597 794 805 820 825 828 888 901 936 996 1001 1044 1055 1114 1154 1219 1246 1251 1281 1316 1348 1360 1413 1420 3124 3139 3147 3155 3160", "to_the_nearest_spectators_Å": ["O17–N(l) 2.56", "O13–N(l) 2.63", "O15–N(l) 2.75"], "structure_Å": "Mo1 0.00 0.00 2.18; C2 0.84 0.63 4.24; H3 1.71 1.28 4.28; C4 -0.52 1.05 4.22; H5 -0.86 2.08 4.21; C6 -1.34 -0.11 4.13; H7 -2.43 -0.12 4.06; C8 -0.50 -1.25 4.11; H9 -0.80 -2.29 4.01; C10 0.86 -0.80 4.17; H11 1.74 -1.43 4.15; C12 0.17 -2.05 1.41; O13 0.33 -3.15 2.06; C14 -0.62 1.94 1.42; O15 -0.62 3.05 2.08; C16 1.85 0.40 1.55; O17 3.01 0.63 2.06; H18 -1.69 -0.21 1.21; Mo(s) -1.18 -1.47 -0.12; Mo(s) -1.99 1.20 -0.04; Mo(s) 1.62 -1.29 -0.06; Mo(s) 0.74 1.25 -0.23; Mo(s) 0.07 -3.96 0.05; Mo(s) -0.52 3.75 0.03; Mo(s) 3.42 1.20 0.06; N(l) 4.81 2.22 1.18; N(l) -1.36 -4.97 1.19; N(l) -1.98 5.14 0.92"}, "doubts": ["Some of these results are doubtful; see the notes after them."], "notes_on_the_results": {"doubts": ["In rev-vdW-DF2 1 of 6 starts of MoHCp(CO)3* didn't stay as they were. The lowest of those became MoHCp(CO)2* + CO*, 0.17 eV below the given state, which may be short-lived.", "On PET-MAD 12 of 56 starts of MoHCp(CO)3* broke up, so it may split where it reaches the slab, as most of those starts put it in a ready hole in the layer. Its state is only the lowest that stayed whole.", "In rev-vdW-DF2 1 of 4 starts of MoHCp(CO)3* on the clean face didn't stay as they were. The lowest of those became MoCp(CO)3* + H*, 1.11 eV below the given state, which may be short-lived.", "On PET-MAD 49 of 112 starts of MoHCp(CO)3* on the clean face broke up, so it may split as it lands. Its state is only the lowest that stayed whole."]}, "run_times": ["a search for a fragment's layers with the learned potential PET-MAD (158 atoms): 1,638 s on 16 vCPUs (AMD EPYC).", "anneals by molecular dynamics, and relaxations with a learned potential, and not DFT (132 atoms): 91 s on one shared H100.", "relaxations with a learned potential, and not DFT, 2 runs (132 to 150 atoms): 2 s each on one shared H100.", "rev-vdW-DF2 relaxation of a slab in our DFT code, 11 runs (132 to 150 atoms): 108 to 3,060 s each on 16 vCPUs (AMD EPYC, Intel Xeon).", "rev-vdW-DF2 single point on a slab in our DFT code, with a search for lower electronic states, 4 runs (132 atoms): 90 to 723 s each on 16 vCPUs (AMD EPYC).", "a search for a fragment's poses with the learned potential PET-MAD (118 atoms): 1,747 s on 16 vCPUs (AMD EPYC).", "a search for a fragment's poses among spectators with the learned potential PET-MAD (150 atoms): 2,312 s on 16 vCPUs (Intel Xeon).", "r²SCAN+rVV10 single point on a slab in our DFT code, with a search for lower electronic states, 4 runs (132 to 150 atoms): 501 to 737 s each on 16 vCPUs (AMD EPYC, Intel Xeon).", "optB88-vdW single point on a slab in our DFT code, with a search for lower electronic states, 4 runs (132 to 150 atoms): 181 to 367 s each on 16 vCPUs (AMD EPYC, Intel Xeon).", "RPBE single point on a slab in our DFT code, with a search for lower electronic states, 4 runs (132 to 150 atoms): 125 to 157 s each on 16 vCPUs (AMD EPYC, Intel Xeon).", "a run of our DFT code that needed more memory, 3 runs (132 to 150 atoms): 216 to 450 s each on 16 vCPUs (AMD EPYC).", "rev-vdW-DF2 single point on a slab in our DFT code, with a search for lower electronic states, 3 runs (132 to 150 atoms): 414 to 603 s each on 32 vCPUs (AMD EPYC).", "rev-vdW-DF2 force constants of an adsorbate by finite differences in our DFT code, 3 runs (150 atoms): 1,151 to 1,424 s each on 16 vCPUs (AMD EPYC).", "rev-vdW-DF2 relaxation with a molecule's height held in our DFT code, with the learned potential PET-MAD choosing the steps, 2 runs (150 atoms): 741 to 2,497 s each on 16 vCPUs (AMD EPYC, Intel Xeon)."]}